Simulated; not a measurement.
{"formula": "Hf6PdGe2", "space_group": "P-62m", "property": "optical response and colour of a metal", "method": {"name": "r²SCAN", "program": "dft", "known_error": "In our tests on 21 metals, its reflectance near 633 nm missed the measured one by 4 percentage points in the median, but by 19 to 28 in copper, TiN and AuAl₂, and in an earlier test by 38 in VN."}, "notes": ["The spectrum is that of independent particles, without local fields or spin–orbit coupling. The free electrons' damping isn't calculated, but taken as 0.1 eV. The transitions between bands are smeared by 0.1 eV, and their lifetimes, which would smooth peaks and dips, are left out.", "A reflectance is a flat surface's at normal incidence, and the colour is that of its mirror reflection in daylight. They and ε are means over polarisations. The film is free-standing and has that mean ε, and the sunlight is AM1.5G. The sphere is far smaller than the wavelength, and a value for a range is a mean over photon energy.", "The lowest plasmon is taken as the first energy at which ε₁ rises through zero with an ε₂ under 2, or under 5 if that zero is sharp. The strongest peak of energy loss can lie far higher. Over 8 eV ε₁ often grazes zero, so the plasmon can be many eV wide, and another zero could have counted. Its energy hasn't been tested against measurement."], "values": {"unscreened_plasma_energy_of_free_electrons_eV": 3.44, "least_unscreened_plasma_energy_over_polarisations_eV": 2.06, "polarisation_of_plasmon_and_onset": "along c", "lowest_plasmon_eV": 16.58, "interband_onset_eV": null, "reflectance_percent": {"450 nm": 49, "550 nm": 52, "633 nm": 58, "650 nm": 58}, "permittivity_at_633_nm": {"ε1": -1.1, "ε2": 25}, "interband_ε2": {"0.5 eV": 80, "0.75 eV": 44, "1 eV": 21, "1.25 eV": 21, "1.5 eV": 27, "2 eV": 23, "3 eV": 15, "5 eV": 9.4}, "plasmonic_quality_−ε1/ε2_at_633_nm": 0.05, "colour_CIELAB": {"L*": 78, "a*": 2, "b*": 4, "C*": 4}, "sunlight_absorbed_by_an_opaque_piece_percent": 44, "daylight_through_a_10_nm_film_percent": 23, "width_of_hyperbolic_range_eV": 0.0, "absorption_of_a_small_sphere_in_water_um2_per_um3": {"400 to 700 nm": 14, "700 to 1350 nm": 4.9}, "mean_interband_ε2_from_800_to_2500_nm": 34}, "structure": {"cell": {"a": 7.57, "c": 3.549}, "sites": [["Hf", "3f", 0.4072, 0, 0], ["Hf", "3g", 0.7375, 0, 0.5], ["Pd", "1a", 0, 0, 0], ["Ge", "2d", "1/3", "2/3", 0.5]], "relaxed_in": "r²SCAN", "starting_structure": "a guess, made by putting other elements into a structure that a learned potential had relaxed, and scaling its cell"}, "ground_state": {"method": "r²SCAN", "program": "dft", "energy_above_hull_meV_per_atom": 89, "magnetic_order": "none"}, "notes_on_the_results": {"notes": ["The free electrons' plasma energy is 3.44 eV (2.1 across c and 5.2 along c). The plasmon is given for light polarised along c, where the crystal conducts best. That polarisation's ε₁ first rises through zero at 1.26 eV, but with an ε₂ of 19 that is too damped to count as a plasmon. The lowest zero that is sharp, or has little loss, is the plasmon at 16.58 eV.", "Up to 8 eV, the mean ε₂ of the transitions between bands has local peaks of 82 at 0.4 eV and 27 at 1.7 eV. For light polarised along c, the ε₂ of the transitions between bands is already over 1 at 0.3 eV, the lowest energy that is looked at, so no onset is given. A clear window, in which it stays under 1 just above the plasmon, is looked for only where the plasmon lies under 5 eV.", "At 633 nm, by axis, ε is 1.6 + 22i across c and −6.6 + 30i along c. Depending on the polarisation, it reflects 54% across c and 64% along c, a contrast of 10 points.", "The absorption of a small sphere of it in water has no strong, clear peak between 0.5 and 5 eV, but rises to 44 μm² per μm³ by 5 eV. The sphere's plasmon needs ε₁ near −3.5 and a small ε₂.", "From 1.86 eV to 2.89 eV, ε₁ is negative for one polarisation and positive for another, and that is the widest of several such stretches. But to count as hyperbolic it has to be larger in size than ε₂ in both, and no such range is 0.05 eV wide. Within that stretch it comes nearest at 2.28 eV, where ε is 4.6 + 19i across c and −4.9 + 15i along c."]}, "run_times": {"this_property": ["r²SCAN single point with independent-particle optics (9 atoms, 432 k-points, 191 bands, k·p interpolation between the k-points): 2.9 min on 4 vCPUs (Intel Xeon)."]}}